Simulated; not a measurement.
{"formula": "Cu3VSe4", "space_group": "P-43m", "property": "point defect", "of": {"defect": "Br on Se's site"}, "method": {"name": "r²SCAN supercell at one k-point, searched from several starting structures in PBEsol, corrected for its size, and set against HSE06's band edges", "program": "VASP 6.6.1, with our DFT code for the band edges and the permittivity, and pydefect 0.10.1 for the correction", "known_error": "Twenty donors' levels were 0.15 eV from measured ones on average, but the seven deeper than 0.1 eV were 0.4 off and the worst 1.4; formation energies were 0.5 eV off for Schottky and Frenkel pairs, nearly all in halides, and a like calculation of neutral oxygen vacancies was 0.8 eV off."}, "notes": ["Charges from +1 to −1 were calculated, in a supercell of 48 atoms whose images lie 9.7 Å apart. There, at one mean-value k-point, away from Γ, VASP relaxed eleven defect structures with PBEsol, and then, with r²SCAN, the best at each charge that the defect held. A relaxation stops, often at its first step in the second functional, once it is predicted to gain under 4 meV more in the first or 8 meV in the second, and that gain is counted. One that runs out of steps may have up to 50 meV left. The size correction (after Kumagai and Oba) uses a static permittivity of 8.1.", "Br₂ is taken as no richer than at 1000 K and 1 bar, and all else is at 0 K.", "Each charge's spin was chosen at a k-point that splits degenerate levels, and in PBEsol unless another came close there, so a higher one may be the true one. Only the nearest neighbours are listed, so longer bonds may be left out.", "The remaining notes are on the crystal's structure and ground state.", "r²SCAN puts Cu's and Ag's filled d levels too high, so such a compound's gap is typically 0.6 to 1.1 eV too narrow, and can close."], "values": {"host_band_gap_eV": 1.73, "stable_charges": [1, 0, -1], "transition_levels": [{"charges": "+1/0", "above_valence_band_eV": 0.67, "below_conduction_band_eV": 1.07}, {"charges": "0/-1", "above_valence_band_eV": 1.29, "below_conduction_band_eV": 0.44}], "formation_energy_with_fermi_level_at_valence_band_top_eV": {"+1": 0.39, "0": 1.06, "-1": 2.35}, "formation_energy_with_fermi_level_in_mid_gap_eV": 1.06, "growth_for_these_energies": {"favours_the_defect": "most", "chemical_potentials_from_elements_at_0_K_eV": {"Br": -1.08, "Se": -0.72}, "in_equilibrium_with": ["Br₂ gas at 1000 K and 1 bar", "elemental Cu", "solid VBr₂ from the Materials Project"]}, "unpaired_electrons": {"+1": 0, "0": 1, "-1": 2}, "capture_of_a_carrier": {"charge_before": 1, "captures": "electron", "zero_phonon_line_eV": 1.07, "relaxation_energy_eV": 0.11, "mean_phonon_energy_meV": 23, "huang_rhys_factor": 4.9, "classical_barrier_to_nonradiative_capture_eV": 2.02, "emission_peak_if_radiative_eV": 0.95, "emission_width_at_300_K_eV": 0.19}}, "structure": {"cell": {"a": 5.582}, "sites": [["Cu", "3c", 0, 0.5, 0.5], ["V", "1b", 0.5, 0.5, 0.5], ["Se", "4e", 0.2573, 0.2573, 0.2573]], "relaxed_in": "r²SCAN", "starting_structure": "a calculated one from the Materials Project"}, "ground_state": {"method": "r²SCAN", "program": "our DFT code", "energy_above_hull_meV_per_atom": 0, "magnetic_order": "none"}, "notes_on_the_results": {"notes": ["Aligned by the mean electrostatic potential, HSE06's valence-band top lies 0.46 eV below r²SCAN's, and its conduction-band bottom 0.27 eV above r²SCAN's, whose gap is 0.99 eV with the supercell's settings. Unless it is said below, a deep level stays put while those edges move, so its depth changes by that edge's shift.", "At a charge of +1, it has 1 V at 2.41 Å and 3 Cu at 2.54 Å, where Se had 1 V at 2.35 Å and 3 Cu at 2.39 Å. At a charge of 0, with one unpaired electron and 78% of the atoms' spin on one V, it has 1 V at 2.47 Å and 3 Cu at 2.56 to 2.66 Å, where Se had 1 V at 2.35 Å and 3 Cu at 2.39 Å. At a charge of −1, with two unpaired electrons and 78% of the atoms' spin on one V, it has 1 V at 2.51 Å and 3 Cu at 2.65 Å, where Se had 1 V at 2.35 Å and 3 Cu at 2.39 Å.", "At a charge of +1 the defect can capture an electron from the conduction-band bottom, which frees 1.07 eV. The atoms then move, by 1.8 amu^½ Å in mass-weighted distance, and give 0.11 eV to phonons, so the emission peaks at 0.95 eV. By the forces that set off that motion, the phonons' mean energy is 23 meV, and so the Huang–Rhys factor is 4.9. That makes the band 0.12 eV wide at half its height in the cold, and 0.19 eV at 300 K. The two states' parabolas cross 2.0 eV up, which is the classical barrier to capture without light. Any error in HSE06's gap passes into these energies. Stiff modes rule the phonons' mean energy, so the Huang–Rhys factor is a lower bound. In our tests in GaN, this method's emission peaks were 0.15 to 0.9 eV too low."]}, "run_times": {"this_property": ["Our DFT code, r²SCAN single point (8 atoms, 54 k-points): 7 s on 4 vCPUs (AMD EPYC).", "Our DFT code, HSE06 single point with band energies (8 atoms, 5×5×5 k-mesh, bands at 4 k-points): 63 s on 16 vCPUs (AMD EPYC).", "Our DFT code, r²SCAN single point with band energies (8 atoms, 108 k-points, bands at 4 k-points): 13 s on 4 vCPUs (Intel Xeon).", "Our DFT code, r²SCAN DFPT Γ-point phonons, permittivity and Born charges with their ground state (8 atoms, 128 k-points, further k-points of its own for the field's response): 59 s on 4 vCPUs (AMD EPYC 9R45).", "pydefect, finite-size charge corrections, 12 runs: 2 to 4 s each on 4 vCPUs (AMD EPYC), summing to 32 s.", "Its runs, timed or not, include those on the perfect crystal, and any on an element, but not those behind its hull of competing phases."]}}